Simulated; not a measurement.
{"formula": "RbCaBiI6", "space_group": "P312", "property": "refractive index and optical absorption", "method": {"name": "r²SCAN with spin–orbit coupling, by independent particles, with the shift that would give HSE06's gap without the coupling, and without excitons, local fields or phonons", "program": "dft", "known_error": "In our tests it missed 15 measured gaps of compounds of Tl, Pb or Bi by 0.4 eV on average, mostly too low, and eight refractive indices were 4% too high."}, "notes": ["Each transition is smeared by 0.1 eV, which limits how well an onset is placed.", "The remaining notes are on the crystal's structure and ground state.", "Without spin–orbit coupling, the gap in r²SCAN+rVV10 of a compound of Pb, Bi or Po can be far wider than the real one, as it is in PbTe and Bi₂Te₃.", "With spin–orbit coupling a gap in r²SCAN+rVV10 is usually too narrow, so it needn't be nearer the real one than the gap without."], "values": {"refractive_index_at_long_wavelengths": 2.15, "electronic_permittivity": 4.63, "refractive_index_at_589_nm": 2.42, "refractive_index_at_589_nm_by_polarisation": {"across c": 2.44, "along c": 2.38}, "birefringence_at_long_wavelengths": 0.025, "birefringence_at_589_nm": 0.059, "abbe_number": null, "onset_of_direct_absorption_at_1_per_μm_eV": 2.49, "onset_above_band_gap_eV": 0.01, "onset_of_direct_absorption_at_10_per_μm_eV": 2.63, "direct_absorption_at_589_nm_per_μm": 0, "efficiency_of_an_ideal_solar_cell_0.5_μm_thick_by_direct_absorption_percent": 12.5}, "structure": {"cell": {"a": 7.983, "c": 7.628}, "sites": [["Rb", "1a", 0, 0, 0], ["Ca", "1d", "1/3", "2/3", 0.5], ["Bi", "1f", "2/3", "1/3", 0.5], ["I", "6l", 0.3739, 0.003, 0.7376]], "relaxed_in": "r²SCAN+rVV10", "starting_structure": "a calculated one from the Alexandria database"}, "ground_state": {"method": "r²SCAN+rVV10", "program": "dft", "energy_above_hull_meV_per_atom": 35, "magnetic_order": "none"}, "notes_on_the_results": {"notes": ["Every transition is moved up by 0.40 eV, which without the coupling would make the least direct gap 3.59 eV, as in HSE06. The coupling narrows r²SCAN's least direct gap by 1.10 eV, to 2.09 eV, which the shift makes 2.49 eV. It narrows r²SCAN's band gap by 1.10 eV, and the same change turns the 3.57 eV in HSE06 into 2.48 eV.", "Up to 9 eV, the mean ε₂, smoothed by 0.1 eV, has peaks of 4.9 at 2.8 eV, 4.3 at 4.4 eV, 3.3 at 6.5 eV and 4.5 at 7.7 eV.", "The mean index rises by 0.5787 from 656 to 486 nm, for an Abbe number of 2.5, which doesn't count, since the crystal absorbs at or near those wavelengths.", "Sunlight (AM1.5G) offers 6.5 mA/cm² above the band gap of 2.48 eV, of which a film 500 nm thick on a mirror, with no reflection at its front, absorbs 6.3. With only the radiative loss of a perfect absorber with that gap, a film's efficiency would be 12.5%.", "Without the coupling, by the same functional and shift, absorption would reach 1 per μm at 3.59 eV, which is 0.02 eV above its band gap of 3.57 eV; the index at 589 nm would be 2.23; the Abbe number would be 10.2; a film's efficiency would be 0.9%."]}, "run_times": {"this_property": ["r²SCAN single point, 2 runs (9 atoms): 9 s (3×3×3 k-mesh) and 16 s (5×5×5 k-mesh) on 4 vCPUs (Intel Xeon).", "r²SCAN single point with band energies, 3 runs (9 atoms, 3×3×3 k-mesh): from 18 s (bands at 12 k-points) to 37 s (bands at 30 k-points) on 4 vCPUs (Intel Xeon), summing to 88 s.", "HSE06 single point with band energies (9 atoms, 3×3×3 k-mesh, bands at 6 k-points): 56 s on 16 vCPUs (Intel Xeon).", "r²SCAN+SOC single point with band energies (9 atoms, 3×3×3 k-mesh, with a search for the band edges over many further k-points): 43 s on 16 vCPUs (Intel Xeon).", "r²SCAN+SOC single point with independent-particle optics (9 atoms, 80 k-points, 2,160-point k-mesh for the optics, 284 bands): 27 min on 16 vCPUs (Intel Xeon).", "r²SCAN single point with independent-particle optics (9 atoms, 80 k-points, 2,160-point k-mesh for the optics, 142 bands): 1.9 min on 16 vCPUs (Intel Xeon).", "r²SCAN single point with independent-particle optics (9 atoms, 4×4×4 k-mesh, 142 bands, k·p interpolation between the k-points): 92 s on 4 vCPUs (Intel Xeon).", "Together these used 8.3 vCPU-hours."]}}